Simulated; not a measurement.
{"formula": "EuMgCd", "space_group": "P-62m", "property": "plasma frequency and Fermi velocity", "method": {"name": "r²SCAN", "program": "The DFT code and BoltzTraP2 26.3.1", "known_error": "In our tests on 28 metals, its plasma frequencies missed the measured ones by 13% in the median and were mostly too high, most of all in the magnets Fe and FeSn, at 1.7 and 2.6 times the measured."}, "notes": ["BoltzTraP2 interpolated the bands from 190 irreducible k-points. The sums over the Fermi surface are at 300 K, without spin–orbit coupling. The plasma frequency is Drude's, unscreened. All electrons are taken to have one mean free path λ, which isn't calculated. Correlations that make electrons heavier are left out.", "These are the figures of the magnetic order that is given, and can change much with that order.", "The remaining notes are on the crystal's structure and ground state.", "r²SCAN puts Eu's filled 4f levels too high, which narrows the gap of a compound of divalent Eu or closes it, and its volume can be 5% too small.", "r²SCAN can choose the wrong magnetic order in a metal."], "values": {"plasma_frequency_eV": 3.13, "rms_fermi_velocity_1e5_m_per_s": 3.47, "resistivity_times_mean_free_path_1e-16_ohm_m2": 19.8, "lowest_plasma_frequency_eV": 2.71, "highest_plasma_frequency_eV": 3.84, "resistivity_times_mean_free_path_along_best_axis_1e-16_ohm_m2": 13.4, "resistivity_times_mean_free_path_along_worst_axis_1e-16_ohm_m2": 26.0, "spin_polarisation_of_current_percent": -28}, "structure": {"cell": {"a": 7.782, "c": 4.833}, "sites": [["Eu", "3f", 0.4216, 0, 0], ["Mg", "3g", 0.7651, 0, 0.5], ["Cd", "1a", 0, 0, 0], ["Cd", "2d", "1/3", "2/3", 0.5]], "relaxed_in": "r²SCAN", "starting_structure": "a calculated one from the Alexandria database"}, "ground_state": {"method": "r²SCAN", "program": "dft", "energy_above_hull_meV_per_atom": 6, "magnetic_order": "ferromagnetic"}, "notes_on_the_results": {"notes": ["The plasma frequency is 2.71 eV in the ab plane and 3.84 along c, with a root mean square of 3.13.", "The resistivity times λ is 26.0 × 10⁻¹⁶ Ω m² in the ab plane and 13.4 along c, with a harmonic mean of 19.8.", "The mean plasma frequency is 1.89 eV for the majority spin and 2.50 eV for the minority spin, which add in squares. In these sums the two spins have 0.54 and 0.34 states per eV and atom, with root-mean-square velocities of 2.67 and 4.44 × 10⁵ m/s. With one relaxation time, the current's spin polarisation is 28%, in favour of the minority spin."]}, "run_times": {"this_property": ["r²SCAN single point with band energies, 5 runs (9 atoms, 480 k-points, spin-polarised): from 42 s (bands at 42 k-points) to 2.1 min (bands at 320 k-points) on 16 vCPUs (Intel Xeon), summing to 6.2 min.", "BoltzTraP2, band interpolation and Boltzmann transport, 3 runs (9 atoms): from 9 s (32 bands, 42 irreducible k-points) to 12 s (32 bands, 190 irreducible k-points) on 4 vCPUs (AMD EPYC), summing to 32 s.", "Together these used 1.7 vCPU-hours."]}}